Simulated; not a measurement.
{"formula": "Bi2Se3", "space_group": "C2/m", "property": "point defect", "of": {"defect": "Se vacancy", "site": ["Se", "4i", 0.4323, 0, 0.1439]}, "method": {"name": "DD-RSH-CAM supercell at one k-point, with the atoms held where r²SCAN+rVV10 left them after a search in PBEsol, and corrected for its size", "program": "VASP 6.6.1, with our DFT code for the band gap and the permittivities, and pydefect 0.10.1 for the correction", "known_error": "Seven anion vacancies' levels were 0.2 eV from measured ones on average."}, "notes": ["Charges from +2 to 0 were calculated, in a supercell of 50 atoms whose images lie 9.6 Å apart. There, at one mean-value k-point, away from Γ, VASP relaxed nine defect structures with PBEsol, and then, with r²SCAN+rVV10, the best at each charge that the defect held. A relaxation stops, often at its first step in the second functional, once it is predicted to gain under 4 meV more in the first or 8 meV in the second, and that gain is counted. One that runs out of steps may have up to 50 meV left. The size correction (after Kumagai and Oba) uses a static permittivity of 14 to 81 by axis. Of three sites it is on the one that is lowest at a charge of +2, by 0.22 and 0.57 eV in PBEsol. Its other charges were started only there, and on another site its levels may differ.", "A shallow level's depth isn't the hybrid's own, since the model takes its mass and permittivity from the study in r²SCAN.", "The remaining notes are on the crystal's structure and ground state.", "The ground state's two gaps alone don't show whether spin–orbit coupling has inverted the bands.", "Without spin–orbit coupling, the gap in r²SCAN+rVV10 of a compound of Pb, Bi or Po can be far wider than the real one, as it is in PbTe and Bi₂Te₃.", "With spin–orbit coupling a gap in r²SCAN+rVV10 is usually too narrow, unless the bands are inverted, so it needn't be nearer the real one than the gap without."], "caution": "Some of these results are doubtful; see the notes after them.", "values": {"host_band_gap_eV": 0.8, "stable_charges": [2, 1, 0], "further_charges_may_be_stable": true, "transition_levels": [{"charges": "+2/+1", "above_valence_band_eV": 0.8, "below_conduction_band_eV": 0.0, "kind": "shallow donor"}, {"charges": "+1/0", "above_valence_band_eV": 0.8, "below_conduction_band_eV": 0.0, "kind": "shallow donor"}]}, "structure": {"cell": {"a": 14.923, "b": 4.044, "c": 9.557, "beta": 93.8}, "sites": [["Bi", "4i", 0.0217, 0, 0.2916], ["Bi", "4i", 0.2331, 0, 0.6989], ["Se", "4i", 0.1705, 0, 0.1391], ["Se", "4i", 0.3597, 0, 0.5049], ["Se", "4i", 0.4323, 0, 0.1439]], "relaxed_in": "r²SCAN+rVV10", "starting_structure": "a calculated one from the Materials Cloud three-dimensional crystals database, as copied in the data set Massive Atomic Diversity"}, "ground_state": {"method": "r²SCAN+rVV10", "program": "our DFT code", "energy_above_hull_meV_per_atom": 62, "magnetic_order": "none"}, "notes_on_the_results": {"notes": ["VASP then ran DD-RSH-CAM on three of the defect's structures and on the perfect cell, with the atoms held. Those are the states that were stable in r²SCAN or might become so, and the hybrid hasn't tested any other charge. The valence-band top is the perfect cell's highest level, moved by r²SCAN's step from its k-point to the true top, and the gap of 0.8 eV is DD-RSH-CAM's by our DFT code. These values leave out spin–orbit coupling, which narrows the ground state's gap by 0.23 eV. DD-RSH-CAM's share of exact exchange falls from 100% at short range to 7% at long range, which is the inverse of the crystal's electronic permittivity, and is half way between at 0.4 Å.", "As the Fermi level rises through the gap, the defect's charge goes from +2 to +1, then 0. (+2/+1) is shallow: no deeper state of its electron was found, and a hydrogen-like model with a calculated band mass of 0.2 free-electron masses binds it by under 0.01 eV. (+1/0) is shallow: no deeper state of its electron was found, and a hydrogen-like model with a calculated band mass of 0.2 free-electron masses binds it by under 0.01 eV. No negative state was found to be stable in the gap.", "Counting from the valence-band top, the study from r²SCAN+rVV10's energies, in HSE06's gap of 0.8 eV, has (+2/0) at 0.75 eV. That puts (+2/0) 0.09 eV below HSE06's conduction-band bottom.", "At a charge of +2, its 2 nearest Bi (at first 2.76 Å away) move about 0.35 Å outwards.", "No run was made at a negative charge, since the search stops where PBEsol shows no level of the defect's own for more electrons, so such a state isn't ruled out.", "The remaining notes are on the crystal's structure and ground state.", "The crystal lies 62 meV per atom above another structure of this formula, a measured one (COD 9011965) in space group R-3m."]}, "run_times": {"this_property": ["Our DFT code, r²SCAN DFPT permittivity and Born charges with their ground state (10 atoms, 144 k-points, further k-points of its own for the field's response): 2.1 min on 16 vCPUs (AMD EPYC).", "Our DFT code, RPA@r²SCAN dielectric matrix at one q-point with its ground state (10 atoms, 3 k-points, 1,200 empty bands, 150 eV screening cutoff): 23 s on 16 vCPUs (AMD EPYC).", "Our DFT code, DD-RSH-CAM single point (10 atoms, 60 k-points): 2.3 min on 16 vCPUs (AMD EPYC).", "Our DFT code, DD-RSH-CAM's screened stand-in single point with band energies (10 atoms, 60 k-points, bands at 6 k-points): 3.8 min on 16 vCPUs (AMD EPYC).", "Our DFT code, r²SCAN single point, 2 runs (10 atoms): 9 s (40 k-points) and 14 s (144 k-points) on 4 vCPUs (AMD EPYC).", "Our DFT code, r²SCAN single point with band energies (10 atoms, 96 k-points, bands at 140 k-points): 14 s on 16 vCPUs (AMD EPYC).", "Our DFT code, r²SCAN single point with band energies, 5 runs (10 atoms): from 15 s (81 k-points, bands at 4 k-points) to 21 s (96 k-points, bands at 39 k-points) on 4 vCPUs (AMD EPYC), summing to 87 s.", "Our DFT code, HSE06 single point with band energies (10 atoms, 60 k-points, bands at 6 k-points): 3.0 min on 16 vCPUs (AMD EPYC).", "Our DFT code, r²SCAN DFPT Γ-point phonons, permittivity and Born charges with their ground state (10 atoms, 144 k-points, further k-points of its own for the field's response): 2.1 min on 16 vCPUs (AMD EPYC).", "pydefect, finite-size charge corrections, 10 runs: 2 to 4 s each on 4 vCPUs, summing to 33 s.", "Its runs, timed or not, include those on the perfect crystal, and the semilocal search for the defect's structures."]}}